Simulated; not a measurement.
{"formula": "RbRuF6", "space_group": "R-3m", "property": "band gap", "method": {"name": "HSE06, without phonons or spin–orbit coupling", "program": "dft", "known_error": "In our one test on a magnet of a 4d or 5d metal HSE06's gap was about 2 eV wider than the measured one, and in 44 magnetic insulators of 3d metals it missed by 0.7 eV on average."}, "notes": ["Whether the gap is direct is judged in the zone of the magnetic cell, which is twice as large as the crystal's primitive cell and folds its bands.", "Excitations within a partly filled d shell can absorb light far below this gap.", "The remaining notes are on the crystal's structure and ground state.", "r²SCAN can choose the wrong magnetic order, or give one to a crystal that really has none."], "caution": "The crystal's structure or ground state is in some doubt; see the notes after the results.", "structure": {"cell": {"a": 7.708, "c": 7.566}, "sites": [["Rb", "3a", 0, 0, 0], ["Ru", "3b", 0, 0, 0.5], ["F", "18h", 0.113, 0.887, 0.6456]], "relaxed_in": "r²SCAN", "starting_structure": "a calculated one from the Materials Project"}, "values": {"band_gap_eV": 3.93, "gap_type": "direct", "least_direct_gap_eV": 3.93}, "ground_state": {"method": "r²SCAN", "program": "dft", "energy_above_hull_meV_per_atom": 0, "band_gap_eV": 2.28, "magnetic_order": "antiferromagnetic"}, "notes_on_the_results": {"notes": ["The remaining notes are on the crystal's structure and ground state.", "The ground state leaves out spin–orbit coupling, which is strong on Ru, and can change or remove the moments, and with them the order and any gap."]}, "run_times": {"this_property": ["HSE06 single point with band energies (16 atoms, 3×3×3 k-mesh, bands at 3 k-points, spin-polarised): 25 s on 16 vCPUs (AMD EPYC)."]}}